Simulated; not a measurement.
{"formula": "Pb3O2I2", "space_group": "Pnma", "property": "orbital make-up of the electronic states", "method": {"name": "r²SCAN+rVV10, with Löwdin's projections of the states", "program": "our DFT code", "known_error": "In our tests on 61 crystals, our DFT code and VASP agreed within 0.05 eV on a centre and 1 point on a share nine times in ten, but another choice of orbitals often changes a share by 10 to 60% of itself, and typically moves a centre by 0.1 eV, or by 0.3 for an early metal's d and 0.7 for a metal's p."}, "notes": ["Our DFT code projects the states on free atoms' orbitals, made orthogonal by Löwdin's method, and our own script averages over energy, so counts and shares are approximate.", "A shell's centre is the mean energy of the middle 80% of its filled states, over all its element's atoms, and its marks are the means around their 10% and 90% points. Its count includes its share of the bonds, so a formally empty shell has one too.", "What a shell has below the lowest energy that is counted, as in the 2s bands of N, O and F, is left out, so its count can be short.", "Energies are from the valence-band top, and states are counted down to −12 eV, or −17 for Pb 6s. A shell may have gaps between its marks, so its centre is a mean and needn't be a level. Weight in a distant band can pull a mark far out, and the centre too.", "The shares of the highest filled and the lowest empty state are means over any states that are degenerate with them. Those within 0.3 eV can differ, since a flatter band nearby can outweigh that state.", "The rest of the states lies in shells that aren't named, such as most elements' outer s, or in no orbital, as between the atoms.", "These states are calculated without spin–orbit coupling, which would split I 5p and Pb 6p.", "The remaining notes are on the crystal's structure and ground state.", "The gap in r²SCAN+rVV10 is typically 20 to 30% too narrow, by our tests.", "With spin–orbit coupling a gap in r²SCAN+rVV10 is usually too narrow, so it needn't be nearer the real one than the gap without."], "caution": "The crystal's structure or ground state is in some doubt; see the notes after the results.", "structure": {"cell": {"a": 17.883, "b": 5.954, "c": 7.481}, "sites": [["Pb", "4c", 0.0279, 0.25, 0.1505], ["Pb", "4c", 0.108, 0.25, 0.7095], ["Pb", "4c", 0.3396, 0.25, 0.5253], ["O", "8d", 0.0742, 0.5001, 0.9171], ["I", "4c", 0.2406, 0.25, 0.169], ["I", "4c", 0.4353, 0.25, 0.9078]], "relaxed_in": "r²SCAN+rVV10", "starting_structure": "a measured one from the Crystallography Open Database"}, "values": {"filled_shells": {"Pb 6s": {"electrons_per_atom": 1.8, "centre_eV": -6.23, "lower_mark_eV": -7.8, "upper_mark_eV": -0.8}, "Pb 6p": {"electrons_per_atom": 1.2, "centre_eV": -2.7, "lower_mark_eV": -5.3, "upper_mark_eV": -1.1}, "O 2p": {"electrons_per_atom": 4.9, "centre_eV": -2.52, "lower_mark_eV": -6.0, "upper_mark_eV": -0.9}, "I 5p": {"electrons_per_atom": 5.3, "centre_eV": -1.61, "lower_mark_eV": -3.3, "upper_mark_eV": -0.5}}, "shares_within_0.3_eV_of_the_valence_band_top_percent": {"I 5p": 45, "O 2p": 29, "Pb 6s": 19, "Pb 6p": 5, "the rest": 1}, "shares_within_0.3_eV_of_the_conduction_band_bottom_percent": {"Pb 6p": 75, "I 5p": 8, "O 2p": 3, "Pb 6s": 1, "the rest": 13}, "shares_of_the_highest_filled_state_percent": {"I 5p": 56, "O 2p": 23, "Pb 6s": 18, "Pb 6p": 2, "the rest": 1}, "shares_of_the_lowest_empty_state_percent": {"Pb 6p": 75, "I 5p": 10, "Pb 6s": 2, "the rest": 13}}, "ground_state": {"method": "r²SCAN+rVV10", "program": "our DFT code", "energy_above_hull_meV_per_atom": 0, "magnetic_order": "none"}, "notes_on_the_results": {"notes": ["The remaining notes are on the crystal's structure and ground state.", "The ground state's band edges weren't searched for again with spin–orbit coupling, so its gap with that may be too wide."]}, "run_times": {"this_property": ["Our DFT code, r²SCAN+rVV10 single point with density of states (28 atoms, 60 k-points, 320-point k-mesh for the density of states): 2.2 min on 16 vCPUs (AMD EPYC)."]}}